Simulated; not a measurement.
{"material": "amorphous Sb₃₀Se₇₀", "family": "infrared chalcogenide glasses", "design": {"base": "Se", "second": "Sb", "second_percent": 30, "third": null, "third_percent": 0, "fourth": null, "fourth_percent": 0}, "nominal_atomic_percent": {"Sb": 30.0, "Se": 70.0}, "method": "One cell of this glass, which learned potentials quenched from the melt and DFT then relaxed. One cell's values scatter about the glass's. The melts were cooled under a load, which was chosen to bring six trial glasses near their measured densities. So fast a quench leaves more disorder than a real glass has, and the composition may really crystallise or unmix. VASP then calculated the cells in r²SCAN+rVV10 at one k-point, without spin. A cell counts as relaxed if no force is over 0.15 eV/Å. A learned potential proposes how the ions follow a strain or a field, and directions in which it slides are pinned. That can leave one cell's modulus a fifth too high. The moduli are Voigt's averages, an upper bound. Neighbours are counted within 0.4 Å of the sum of their covalent radii but not across four-membered rings, and their means are over the atoms. The mean bond length averages each kind of bond's median. The formation energy is from the elements' crystals and molecules, whose runs had their own cutoff and k-meshes, with no correction. The electrons' responses are plain r²SCAN's. The spectrum is of independent electrons on a finer mesh, with the empty bands raised by HSE06's shift. Tauc's line is fitted where α is 100,000 to 400,000 per cm. The index is at 1550 nm, from that spectrum alone. The index leaves out the defects' absorption, below the Tauc gap or under 0.25 eV in r²SCAN. A nearly gapless cell's index can be a fifth from the others'.", "check_against_measurements": {"summary": "Against measurements on chalcogenide films and glasses, this method's mean error, and its root-mean-square error in a change, were: density 3% low and 4% (32 cases, and 1 with no value); Young's modulus 14% low and 20% (32 cases); index 7% high and 11% (18 cases); dielectric constant κ 4% high and 24% (8 cases, and 2 with no value); Tauc gap 22% low and 29% (27 cases). Over amorphous materials of all sorts, they were 1% high and 2% for 50 bond lengths, and 1% high and 13% for 53 coordination numbers. Between like materials the Tauc gap did no better than predicting no change. There were too few cases to judge dielectric constant κ. No formation energy or thermal conductivity was compared.", "properties": {"density": {"bar": "met", "least_change_taken_as_resolved": "10%"}, "Young's modulus": {"bar": "missed, with an error in a change of 20%, against a bar of 13% and 44% for predicting no change", "least_change_taken_as_resolved": "22%"}, "refractive index": {"bar": "missed, with an error in a change of 11%, against a bar of 3.5% and 22% for predicting no change", "least_change_taken_as_resolved": "13%"}, "mean bond length": {"bar": "missed, with an error in a change of 2.7% among films, against a bar of 2% and 22% for predicting no change", "least_change_taken_as_resolved": "4%"}, "mean coordination number": {"bar": "missed, with an error in a change of 13% (15% among films), against a bar of 10% and 69% for predicting no change", "least_change_taken_as_resolved": "17%"}}, "failed": {"Tauc gap, between like materials": "an error in a change of 29%, against a bar of 9% and 24% for predicting no change"}}, "atoms_in_the_cell": {"Sb": 30, "Se": 70}, "density_g_per_cm3": 5.037, "youngs_modulus_gpa": 17.656, "mean_bond_length_angstrom": 2.599, "formation_energy_ev_per_atom": -0.095, "bulk_modulus_gpa": 16.463, "shear_modulus_gpa": 6.682, "failures": [], "structure_from_the_learned_potential": {"cubic_cell_side_angstrom": 14.304, "positions_angstrom": {"Sb": [[10.959, 6.212, 4.308], [4.055, 2.534, 5.666], [6.2, 3.553, 1.963], [3.423, 14.064, 8.573], [1.183, 7.628, 10.802], [6.025, 10.882, 0.746], [9.246, 3.431, 10.552], [2.769, 4.031, 14.264], [13.144, 8.612, 13.839], [7.687, 9.031, 5.476], [9.232, 14.283, 12.848], [5.765, 7.564, 12.659], [12.945, 12.66, 11.496], [10.265, 2.867, 2.716], [4.151, 8.582, 7.072], [2.669, 13.299, 13.103], [12.16, 12.488, 6.612], [9.419, 5.223, 14.136], [5.163, 3.832, 11.221], [7.049, 11.045, 11.655], [7.552, 13.254, 5.451], [2.28, 8.697, 0.513], [1.032, 5.296, 7.72], [7.476, 6.807, 9.001], [1.071, 0.587, 1.662], [11.174, 13.451, 2.664], [12.214, 6.009, 11.497], [0.52, 0.91, 6.21], [4.298, 8.859, 3.501], [11.125, 8.252, 8.055]], "Se": [[10.42, 7.333, 12.967], [2.495, 0.725, 4.537], [2.566, 12.715, 6.387], [4.986, 2.623, 14.086], [0.595, 5.045, 10.29], [6.149, 7.049, 6.237], [3.808, 5.878, 12.061], [14.266, 7.746, 1.981], [1.974, 10.692, 7.545], [13.316, 12.014, 2.455], [14.057, 12.57, 4.699], [3.415, 6.207, 8.502], [5.773, 6.598, 0.944], [6.987, 13.011, 9.157], [7.468, 12.716, 2.115], [0.561, 0.468, 13.372], [4.156, 9.574, 12.894], [2.086, 2.469, 7.66], [9.547, 6.891, 6.411], [11.974, 1.262, 1.429], [1.495, 3.112, 2.081], [7.333, 3.0, 5.384], [12.991, 8.543, 10.954], [13.186, 7.213, 5.282], [6.055, 12.869, 13.315], [10.762, 3.5, 12.695], [8.72, 11.57, 3.845], [5.331, 10.535, 5.238], [14.085, 1.891, 10.065], [2.694, 2.599, 11.256], [11.602, 0.555, 11.878], [12.145, 1.984, 8.633], [8.984, 8.936, 9.373], [4.793, 11.914, 9.366], [0.453, 6.514, 13.435], [5.073, 4.53, 8.555], [5.419, 0.953, 7.278], [0.836, 10.335, 13.424], [2.779, 10.572, 2.332], [12.244, 11.509, 14.056], [13.411, 10.996, 8.339], [13.386, 2.808, 5.013], [8.356, 2.315, 1.016], [10.143, 12.135, 0.652], [3.981, 0.646, 11.422], [9.778, 0.399, 5.534], [7.891, 9.561, 13.792], [3.748, 5.76, 1.792], [5.664, 1.544, 3.54], [9.185, 1.239, 7.669], [7.922, 4.82, 4.041], [10.768, 10.502, 5.846], [0.375, 13.975, 9.745], [0.748, 7.881, 8.119], [8.253, 11.839, 7.538], [2.253, 10.965, 9.84], [2.541, 7.918, 5.135], [3.49, 14.002, 1.137], [11.422, 11.632, 9.58], [9.459, 12.016, 11.641], [8.857, 3.521, 7.251], [12.55, 3.689, 7.067], [10.32, 8.378, 2.978], [7.715, 1.414, 11.136], [13.445, 9.013, 3.808], [7.682, 5.352, 11.464], [11.46, 4.826, 1.465], [5.673, 8.361, 9.934], [11.042, 5.75, 9.189], [7.982, 7.998, 3.03]]}}, "structure_relaxed_by_dft": {"cubic_cell_side_angstrom": 14.465, "positions_angstrom": {"Sb": [[10.822, 5.827, 4.244], [4.055, 2.454, 5.861], [6.196, 3.48, 2.029], [3.588, 14.218, 8.814], [1.099, 7.823, 10.822], [6.098, 11.149, 0.769], [9.238, 3.483, 10.912], [2.768, 3.858, 0.164], [13.367, 8.584, 13.913], [8.024, 9.226, 5.634], [9.426, 0.034, 13.216], [5.808, 7.627, 12.759], [12.932, 13.058, 11.577], [10.246, 2.558, 2.726], [4.304, 8.831, 7.077], [2.457, 13.499, 13.077], [12.167, 12.4, 6.317], [9.655, 5.381, 0.027], [5.132, 4.028, 11.372], [7.362, 11.158, 11.862], [6.933, 13.88, 5.561], [2.387, 8.74, 0.343], [1.139, 5.808, 7.611], [7.673, 7.021, 9.149], [1.211, 0.393, 1.753], [11.444, 13.036, 2.978], [12.306, 6.153, 11.444], [0.584, 0.744, 6.571], [4.382, 8.714, 3.386], [11.318, 8.474, 7.855]], "Se": [[10.754, 7.476, 13.301], [2.61, 0.428, 4.886], [3.501, 12.68, 6.184], [4.981, 2.571, 14.282], [0.514, 5.334, 10.127], [6.39, 7.311, 6.576], [3.753, 5.982, 12.312], [14.34, 7.663, 1.791], [2.069, 11.256, 7.338], [13.749, 11.864, 2.527], [14.375, 12.541, 4.828], [3.501, 6.523, 8.665], [5.967, 6.056, 0.99], [7.354, 13.229, 9.26], [7.552, 13.165, 1.753], [0.624, 0.733, 13.676], [4.272, 9.718, 13.103], [2.046, 2.609, 7.711], [9.667, 7.065, 6.328], [11.792, 0.787, 1.56], [1.969, 2.769, 2.447], [7.531, 3.368, 5.539], [13.043, 8.724, 11.026], [13.256, 6.762, 4.956], [6.154, 12.986, 13.349], [10.904, 3.686, 12.926], [8.396, 12.461, 3.837], [5.478, 10.449, 4.994], [14.086, 2.122, 10.267], [2.736, 2.761, 11.329], [11.639, 0.784, 12.003], [12.171, 2.193, 8.88], [9.103, 9.306, 9.054], [5.095, 12.301, 9.646], [0.453, 6.54, 13.315], [5.129, 4.819, 8.726], [5.575, 1.199, 7.642], [0.883, 10.364, 13.454], [2.78, 10.422, 2.33], [12.475, 11.159, 0.062], [13.387, 11.303, 8.325], [13.313, 2.189, 5.228], [8.355, 2.525, 0.899], [10.383, 11.684, 0.953], [3.962, 0.762, 11.381], [9.324, 0.487, 5.983], [7.924, 9.682, 13.994], [3.79, 5.767, 1.812], [5.883, 1.264, 3.835], [9.087, 1.668, 7.97], [7.9, 5.015, 3.939], [11.16, 10.191, 5.475], [0.276, 14.338, 10.07], [0.769, 8.309, 8.078], [7.856, 11.945, 7.419], [2.309, 11.609, 9.649], [2.752, 7.889, 5.229], [3.496, 13.822, 0.936], [11.519, 12.012, 9.636], [9.718, 12.264, 11.924], [8.976, 3.996, 7.355], [12.788, 3.589, 7.053], [10.2, 7.824, 2.611], [7.773, 1.436, 11.677], [13.455, 8.735, 3.718], [7.807, 5.506, 11.793], [11.652, 4.541, 1.642], [5.861, 8.533, 10.241], [10.937, 6.01, 9.271], [7.99, 8.389, 3.127]]}}, "run_times": ["melt and quench on a learned NEP in LAMMPS, and an anneal on PET-MAD-S 1.6, 6 runs (100 atoms): 707 to 848 s each on 4 vCPUs (AMD EPYC, Intel Xeon).", "r²SCAN+rVV10 relaxation in VASP, 6 runs (100 atoms): 693 to 2,544 s each on 16 vCPUs (AMD EPYC, Intel Xeon).", "r²SCAN response to a field in VASP, 3 runs (100 atoms): 3,436 to 5,437 s each on 16 vCPUs (AMD EPYC).", "r²SCAN+rVV10 force constants in VASP, 3 runs (100 atoms): 530 to 860 s each on 16 vCPUs (AMD EPYC, Intel Xeon).", "r²SCAN+rVV10 elastic constants in VASP, 6 runs (100 atoms): 802 to 1,567 s each on 16 vCPUs (AMD EPYC, Intel Xeon).", "HSE06 levels in VASP, 4 runs (100 atoms): 181 to 272 s each on 16 vCPUs (AMD EPYC, Intel Xeon).", "r²SCAN optical spectrum in VASP, 4 runs (100 atoms): 409 to 698 s each on 16 vCPUs (AMD EPYC, Intel Xeon).", "r²SCAN response to a field in VASP, with no result: 68 s on 16 vCPUs (Intel Xeon)."]}